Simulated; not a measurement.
{"series": "Ions by the loss of O from CrO2Clₙ, in the gas", "what_changes": "the number of Cl ligands, n", "about": "These values are gathered from the members' own records, and the series may have further members that aren't given here. A pair of members is compared in the methods that have both. The methods disagree on it if two put it in opposite orders, each by more than any stated margin, and it's otherwise too close to tell if one is within that margin. Signs are counted likewise. A percentage is null where the mean size is within the margin. Agreement between methods doesn't show that they're right.", "quantities": [{"quantity": "the threshold at 0 K of dissociative attachment, with the electron on what is lost, in eV", "methods_and_checks": ["A threshold is the least energy that an electron has to bring for the parts at rest, with no barrier or resonance calculated, and a negative one means that the step gives out energy. Single points in PySCF, in a triple-zeta basis with diffuse functions (quadruple zeta for CCSD(T)), on ωB97X-D3(BJ) structures, with a shared spin–orbit shift and, unless the value is vertical, zero-point energy. A member may never have been made. Each ion has the lowest form that any start reached. Other isomers weren't searched for, and may lie lower. Thresholds of attachment aren't checked against measurements."], "members": [{"member": "e⁻ + CrO2 → CrO + O⁻", "note": "ωB97M-V is 0.61 eV from CCSD(T) for this value, so the main value is unsure. CCSD(T) is unsure, since its triples move it by 1.04 eV for this value. Its own record has more doubts.", "ωB97M-V": 3.58, "PBE0-D3(BJ)": 3.57, "r²SCAN-D4": 3.95, "B2GP-PLYP-D3(BJ)": 4.67, "CCSD(T)": 4.19}, {"member": "e⁻ + CrO2Cl → CrOCl + O⁻", "note": "ωB97M-V is 0.68 eV from CCSD(T) for this value, so the main value is unsure. CCSD(T) is unsure, since its triples move it by 1.10 eV for this value. Its own record has more doubts.", "ωB97M-V": 2.7, "PBE0-D3(BJ)": 2.84, "r²SCAN-D4": 3.63, "B2GP-PLYP-D3(BJ)": 2.31, "CCSD(T)": 3.38}, {"member": "e⁻ + CrO2Cl2 → CrOCl2 + O⁻", "note": "ωB97M-V is 1.18 eV from CCSD(T) for this value, so the main value is unsure. CCSD(T) is unsure, since its triples move it by 1.69 eV for this value. Its own record has more doubts.", "ωB97M-V": 1.89, "PBE0-D3(BJ)": 2.17, "r²SCAN-D4": 3.19, "B2GP-PLYP-D3(BJ)": 4.6, "CCSD(T)": 3.07}], "agreement": {"margin": 0.05, "all methods": {"on_each_member's_sign": {"agree": 3, "disagree": 0}, "on_each_pair's_order": {"agree": 2, "disagree": 1}}, "PBE0-D3(BJ) against ωB97M-V": {"on_each_member's_sign": {"agree": 3, "disagree": 0}, "on_each_pair's_order": {"agree": 3, "disagree": 0}, "mean_difference": 0.137, "mean_absolute_difference_as_percent_of_the_mean_size": 5.3, "mean_absolute_difference_in_changes_between_members_as_percent_of_their_mean_size": 17.2}, "r²SCAN-D4 against ωB97M-V": {"on_each_member's_sign": {"agree": 3, "disagree": 0}, "on_each_pair's_order": {"agree": 3, "disagree": 0}, "mean_difference": 0.867, "mean_absolute_difference_as_percent_of_the_mean_size": 31.8, "mean_absolute_difference_in_changes_between_members_as_percent_of_their_mean_size": 55.0}, "B2GP-PLYP-D3(BJ) against ωB97M-V": {"on_each_member's_sign": {"agree": 3, "disagree": 0}, "on_each_pair's_order": {"agree": 2, "disagree": 1}, "mean_difference": 1.14, "mean_absolute_difference_as_percent_of_the_mean_size": 51.3, "mean_absolute_difference_in_changes_between_members_as_percent_of_their_mean_size": 183.4}, "CCSD(T) against ωB97M-V": {"on_each_member's_sign": {"agree": 3, "disagree": 0}, "on_each_pair's_order": {"agree": 3, "disagree": 0}, "mean_difference": 0.823, "mean_absolute_difference_as_percent_of_the_mean_size": 30.2, "mean_absolute_difference_in_changes_between_members_as_percent_of_their_mean_size": 33.7}}}, {"quantity": "the threshold at 0 K of dissociative ionisation, in eV", "methods_and_checks": ["A threshold is the least energy that an electron has to bring for the parts at rest, with no barrier or resonance calculated, and a negative one means that the step gives out energy. Single points in PySCF, in a triple-zeta basis with diffuse functions (quadruple zeta for CCSD(T)), on ωB97X-D3(BJ) structures, with a shared spin–orbit shift and, unless the value is vertical, zero-point energy. A member may never have been made. Each ion has the lowest form that any start reached. Other isomers weren't searched for, and may lie lower. The check that follows covers only the members that are marked as within it. On 16 measured thresholds of dissociative ionisation (of halomethanes, three hydrides and three carbonyls), ωB97M-V is off by a mean of 0.25 eV (2.1%), which passes the limit of 3% that was set beforehand, as do its trends."], "members": [{"member": "e⁻ + CrO2 → CrO⁺ + O + 2 e⁻", "note": "ωB97M-V is 0.63 eV from CCSD(T) for this value, so the main value is unsure. CCSD(T) is unsure, since its triples move it by 1.30 eV for this value. Its own record has more doubts.", "ωB97M-V": 13.07, "PBE0-D3(BJ)": 13.17, "r²SCAN-D4": 13.86, "B2GP-PLYP-D3(BJ)": 14.27, "CCSD(T)": 13.7}, {"member": "e⁻ + CrO2Cl → CrOCl⁺ + O + 2 e⁻", "note": "The methods disagree on the spin of CrOCl⁺: the singlet is lower in B2GP-PLYP-D3(BJ), by up to 0.48 eV. The relaxed CrOCl⁺ is taken as the triplet in every method. ωB97M-V is 0.47 eV from CCSD(T) for this value, so the main value is unsure. Its own record has more doubts.", "ωB97M-V": 13.46, "PBE0-D3(BJ)": 13.48, "r²SCAN-D4": 14.28, "B2GP-PLYP-D3(BJ)": 12.83, "CCSD(T)": 13.93}, {"member": "e⁻ + CrO2Cl2 → CrOCl2⁺ + O + 2 e⁻", "note": "ωB97M-V is 0.78 eV from CCSD(T) for this value, so the main value is unsure. CCSD(T) is unsure, since its triples move it by 1.19 eV for this value. Its own record has more doubts.", "ωB97M-V": 14.07, "PBE0-D3(BJ)": 14.1, "r²SCAN-D4": 14.72, "B2GP-PLYP-D3(BJ)": 16.76, "CCSD(T)": 14.86}], "agreement": {"margin": 0.05, "all methods": {"on_each_member's_sign": {"agree": 3, "disagree": 0}, "on_each_pair's_order": {"agree": 2, "disagree": 1}}, "PBE0-D3(BJ) against ωB97M-V": {"on_each_member's_sign": {"agree": 3, "disagree": 0}, "on_each_pair's_order": {"agree": 3, "disagree": 0}, "mean_difference": 0.05, "mean_absolute_difference_as_percent_of_the_mean_size": 0.4, "mean_absolute_difference_in_changes_between_members_as_percent_of_their_mean_size": 8.0}, "r²SCAN-D4 against ωB97M-V": {"on_each_member's_sign": {"agree": 3, "disagree": 0}, "on_each_pair's_order": {"agree": 3, "disagree": 0}, "mean_difference": 0.753, "mean_absolute_difference_as_percent_of_the_mean_size": 5.6, "mean_absolute_difference_in_changes_between_members_as_percent_of_their_mean_size": 17.0}, "B2GP-PLYP-D3(BJ) against ωB97M-V": {"on_each_member's_sign": {"agree": 3, "disagree": 0}, "on_each_pair's_order": {"agree": 2, "disagree": 1}, "mean_difference": 1.09, "mean_absolute_difference_as_percent_of_the_mean_size": 11.1, "mean_absolute_difference_in_changes_between_members_as_percent_of_their_mean_size": 332.0}, "CCSD(T) against ωB97M-V": {"on_each_member's_sign": {"agree": 3, "disagree": 0}, "on_each_pair's_order": {"agree": 3, "disagree": 0}, "mean_difference": 0.63, "mean_absolute_difference_as_percent_of_the_mean_size": 4.7, "mean_absolute_difference_in_changes_between_members_as_percent_of_their_mean_size": 32.0}}}, {"quantity": "the threshold at 0 K of dissociative attachment, with the electron on what remains, in eV", "methods_and_checks": ["A threshold is the least energy that an electron has to bring for the parts at rest, with no barrier or resonance calculated, and a negative one means that the step gives out energy. Single points in PySCF, in a triple-zeta basis with diffuse functions (quadruple zeta for CCSD(T)), on ωB97X-D3(BJ) structures, with a shared spin–orbit shift and, unless the value is vertical, zero-point energy. A member may never have been made. Each ion has the lowest form that any start reached. Other isomers weren't searched for, and may lie lower. Thresholds of attachment aren't checked against measurements."], "members": [{"member": "e⁻ + CrO2 → CrO⁻ + O", "note": "The methods disagree on the spin of CrO⁻: the quartet is lower in ωB97M-V, by up to 0.02 eV. The relaxed CrO⁻ is taken as the sextet in every method. ωB97M-V is 0.55 eV from CCSD(T) for this value, so the main value is unsure. Its own record has more doubts.", "ωB97M-V": 3.88, "PBE0-D3(BJ)": 3.78, "r²SCAN-D4": 4.19, "B2GP-PLYP-D3(BJ)": 4.57, "CCSD(T)": 4.43}, {"member": "e⁻ + CrO2Cl → CrOCl⁻ + O", "note": "ωB97M-V is 0.75 eV from CCSD(T) for this value, so the main value is unsure. CCSD(T) is unsure, since its triples move it by 1.46 eV for this value. Its own record has more doubts.", "ωB97M-V": 2.22, "PBE0-D3(BJ)": 2.28, "r²SCAN-D4": 3.28, "B2GP-PLYP-D3(BJ)": 1.51, "CCSD(T)": 2.98}, {"member": "e⁻ + CrO2Cl2 → CrOCl2⁻ + O", "note": "ωB97M-V is 1.40 eV from CCSD(T) for this value, so the main value is unsure. CCSD(T) is unsure, since its triples move it by 2.36 eV for this value. Its own record has more doubts.", "ωB97M-V": 0.3, "PBE0-D3(BJ)": 0.63, "r²SCAN-D4": 2.08, "B2GP-PLYP-D3(BJ)": 3.1, "CCSD(T)": 1.7}], "agreement": {"margin": 0.05, "all methods": {"on_each_member's_sign": {"agree": 3, "disagree": 0}, "on_each_pair's_order": {"agree": 2, "disagree": 1}}, "PBE0-D3(BJ) against ωB97M-V": {"on_each_member's_sign": {"agree": 3, "disagree": 0}, "on_each_pair's_order": {"agree": 3, "disagree": 0}, "mean_difference": 0.0967, "mean_absolute_difference_as_percent_of_the_mean_size": 7.7, "mean_absolute_difference_in_changes_between_members_as_percent_of_their_mean_size": 12.0}, "r²SCAN-D4 against ωB97M-V": {"on_each_member's_sign": {"agree": 3, "disagree": 0}, "on_each_pair's_order": {"agree": 3, "disagree": 0}, "mean_difference": 1.05, "mean_absolute_difference_as_percent_of_the_mean_size": 49.2, "mean_absolute_difference_in_changes_between_members_as_percent_of_their_mean_size": 41.1}, "B2GP-PLYP-D3(BJ) against ωB97M-V": {"on_each_member's_sign": {"agree": 3, "disagree": 0}, "on_each_pair's_order": {"agree": 2, "disagree": 1}, "mean_difference": 0.927, "mean_absolute_difference_as_percent_of_the_mean_size": 65.6, "mean_absolute_difference_in_changes_between_members_as_percent_of_their_mean_size": 98.0}, "CCSD(T) against ωB97M-V": {"on_each_member's_sign": {"agree": 3, "disagree": 0}, "on_each_pair's_order": {"agree": 3, "disagree": 0}, "mean_difference": 0.903, "mean_absolute_difference_as_percent_of_the_mean_size": 42.3, "mean_absolute_difference_in_changes_between_members_as_percent_of_their_mean_size": 23.7}}}]}